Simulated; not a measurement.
{"step": "SiH3CH3* → SiH2CH3* + H*", "face": "CoSi₂(111)", "about": "Part of a network of reactions for the thermal atomic layer deposition of CoSi2 on itself. The slab was cut from the crystal at rev-vdW-DF2's lattice (a = 5.349 Å), and is 10.7 Å thick, with its lowest 50% of atoms held and Si outermost. In rev-vdW-DF2 it had the lowest surface energy of 18 endings of 9 low-index faces that aren't polar, each in its smallest cell, at chemical potentials midway between those of the film's equilibria with its two neighbouring solids. In rev-vdW-DF2's tests of this slab with Cl, CO and an adatom, a finer k-mesh than the energies' moved an energy of adsorption by up to 0.02 eV (1.6%), a wider cell (where the site was the same) by 0.01 eV (1.2%), and more held layers by 0.09 eV (7.5%), where the percentages are of those energies' mean size.", "method": "Plane-wave PAW DFT in our DFT code. rev-vdW-DF2 made the structures and vibrations, from starts that learned potentials proposed, and r²SCAN+rVV10, optB88-vdW and RPBE are single points on those structures. optB88-vdW is close kin to rev-vdW-DF2, so their agreement shows little, and RPBE has no dispersion, so it binds large fragments too weakly. A star marks what is adsorbed. Each fragment is alone in its cell on a clean face, where a film that grows is crowded and rough. Energies are electronic, with no zero-point energy unless they say so. The slab is Co36Si72, with its lowest 54 atoms held, in a cell of 1.12 nm² by 30 Å, with a dipole correction. Its k-mesh is 2×2 shifted for structures and 3×3 shifted for energies, which are extrapolated from a Gaussian smearing of 0.2 eV. Each energy had a search for lower electronic states. rev-vdW-DF2's also tested for a magnet, and the other methods have spin only where it found one. Wavenumbers are with the slab held still, so by the reduced mass the stretch of a bond to one of its atoms is too low, by up to about half where that atom is much the lighter. Reactants and products are each at their lowest found, and apart, from runs that aren't among those timed here. For a metal complex that any cycle doses, a whole silane, H2, O2, O3 and N2O, that is only among the forms in which it lands from the gas. Free molecules and solids were relaxed in rev-vdW-DF2 too, in cells and meshes of their own, and each method has one cutoff for them and the slab. Atoms count as bonded within 1.22 times the sum of their covalent radii plus 0.1 Å, and hollows of different stacking aren't told apart.", "search": "The learned potential PET-MAD began 18 scans and 40 guesses with the bonds half made, and refined the lowest, which it also tried at 24 other places. Another learned potential climbed from 32 copies of the lowest tops. DFT tried 3 of the lowest paths, and a lower one may exist. Moves between sites and conformers are taken to be faster than the step. One calculator jumped between all these structures, which is the likely cause of any warning on its trajectory's energy.", "known_errors": ["Against 15 barriers of small molecules on Ru, Rh, Ir and NiAl, derived from measurements (three are those of functionals that match molecular beams, one of them RPBE), the mean absolute error was 0.41 eV (46% of the mean size) in rev-vdW-DF2, 0.50 (55%) in r²SCAN+rVV10, 0.35 (39%) in optB88-vdW and 0.16 (18%) in RPBE. On average rev-vdW-DF2 put the 7 from the gas 0.56 eV (77%) too low, the 5 splittings on the surface 0.29 eV (31%) too low and the 3 recombinations 0.28 eV (22%) too high. In rev-vdW-DF2, 29 differences between them of over 0.2 eV (0.87 on average) were 58% off, and 86% had the right sign. So rev-vdW-DF2 missed our pass mark (0.2 eV and 25%, with differences under 50% off and 85% right in sign). RPBE met it. Trends between faces are barely tested. No measured case had a halogen, a precursor or a large ligand, or was on Mo or a silicide.", "A random 162 steps were searched again on PET-MAD alone, about three times as hard and from another seed. In rev-vdW-DF2 its top was over 0.1 eV lower (about 14% of a typical barrier) in 24, and that much higher in 11. Only 10 of the lower ones were converged saddles that lead to the products, and those were at most 0.5 eV lower.", "As a test of the program alone, VASP made r²SCAN+rVV10 single points on the same structures for 1099 steps of smaller fragments without spin. Its barriers differed from our DFT code's by a mean 0.004 eV (0.6% of their mean size), and by at most 0.03."], "outcome": "The top is a saddle that was converged on DFT's forces, with a negative curvature along its mode. DFT relaxations from its two sides gave the structures before and after it. Those could stop at 0.05 eV/Å, so either may be a shelf and no true minimum.", "top_above_the_reactants_eV": {"r²SCAN+rVV10": 0.24, "optB88-vdW": 0.5, "RPBE": 0.54}, "top_above_the_free_molecule_eV": {"r²SCAN+rVV10": -0.04, "optB88-vdW": 0.16, "RPBE": 0.68, "signs": "differ"}, "reaction_energy_eV": {"rev-vdW-DF2": -0.95, "r²SCAN+rVV10": -1.23, "optB88-vdW": -0.78, "RPBE": -0.72, "range": "0.51 eV, 55% of their mean size (0.45 eV without RPBE)", "signs": "agree"}, "rates": {"about": "By transition-state theory, at kT/h over the highest in free energy of the top and the two sides, with no tunnelling, diffusion or count of equivalent paths. Where two fragments meet, a constant is per site, and is to be multiplied by both coverages. The adsorbate's atoms vibrate harmonically on a rigid slab, with imaginary modes and those under 50 cm⁻¹ raised to that, which understates the entropy of what is loosely bound.", "°C": [200, 300, 400], "forward": {"rev-vdW-DF2_zero_point_change_to_the_top_eV": -0.06, "rev-vdW-DF2_prefactor_over_the_top_at_300_°C_per_s": "4.9e+11", "log10_rate_constant_per_s": {"rev-vdW-DF2": [8.0, 8.7, 9.1], "r²SCAN+rVV10": [9.8, 10.1, 10.3], "optB88-vdW": [6.9, 7.8, 8.3], "RPBE": [6.5, 7.4, 8.1], "range": [3.3, 2.7, 2.2], "range_without_RPBE": [2.9, 2.3, 2.0]}}, "backward": {"rev-vdW-DF2_zero_point_change_to_the_top_eV": -0.02, "rev-vdW-DF2_prefactor_over_the_top_at_300_°C_per_s": "1.2e+13", "log10_rate_constant_per_s": {"rev-vdW-DF2": [-1.1, 1.4, 3.2], "r²SCAN+rVV10": [-2.4, 0.4, 2.3], "optB88-vdW": [-0.4, 2.0, 3.7], "RPBE": [-0.1, 2.2, 3.9], "range": [2.3, 1.8, 1.6], "range_without_RPBE": [2.0, 1.6, 1.4]}}, "from_the_gas": {"about": "Of an ideal gas that is trapped at every collision, and then either leaves or takes this step, on 15 sites a nm².", "collisions_per_site_and_s_at_10_Pa": [12000.0, 11000.0, 10000.0], "log10_chance_per_collision": {"rev-vdW-DF2": [-4.2, -3.9, -3.6], "r²SCAN+rVV10": [-2.5, -2.5, -2.4], "optB88-vdW": [-4.6, -4.2, -3.9], "RPBE": [-10.1, -8.8, -7.8], "range": [7.6, 6.3, 5.4], "range_without_RPBE": [2.1, 1.7, 1.5]}}}, "in_rev-vdW-DF2": {"apart": {"SiH3CH3*": "no bond to the slab", "SiH2CH3*": "Si to 1 Co and 1 Si", "H*": "H to 1 Co and 1 Si"}, "along_the_path": {"before": {"eV_against_the_top_on_the_structures_mesh": -0.4, "parting_Si5–H6_Å": 1.5, "bonded": "no bond to the slab"}, "top": {"eV_against_the_top_on_the_structures_mesh": 0.0, "parting_Si5–H6_Å": 1.69, "bonded": "Si to 1 Si; H to 1 Si"}, "after": {"eV_against_the_top_on_the_structures_mesh": -0.97, "parting_Si5–H6_Å": 2.77, "bonded": "Si to 1 Si; H to 1 Co and 1 Si"}}, "at_the_top": {"bonds_to_the_slab_Å": {"Si5–Si(s)": [2.68], "H6–Si(s)": [1.69]}, "own_bonds_Å": {"C1–H2": 1.1, "C1–H3": 1.1, "C1–H4": 1.1, "C1–Si5": 1.87, "Si5–H6": 1.69, "Si5–H7": 1.49, "Si5–H8": 1.49}, "bader_charge_e": -0.11, "bader_charges_e": {"C1": -0.74, "H2": 0.03, "H3": 0.03, "H4": 0.03, "Si5": 2.51, "H6": -0.7, "H7": -0.64, "H8": -0.64}, "work_function_eV": {"clean": 5.15, "with_it": 4.45}, "largest_move_of_a_slab_atom_Å": 0.1, "wavenumbers_cm-1": "335i 33 37 85 121 137 352 496 538 677 731 759 832 851 901 1237 1373 1398 1406 2141 2157 2944 3021 3030", "structure_Å": "C1 0.00 0.00 3.46; H2 -0.02 -1.10 3.42; H3 0.93 0.35 2.99; H4 0.00 0.31 4.52; Si5 -1.48 0.73 2.58; H6 -1.48 -0.32 1.26; H7 -2.80 0.28 3.12; H8 -1.43 2.22 2.51; Si(s) -1.45 0.69 -0.09"}}, "notes": ["SiH3CH3* is taken as it lands from the gas, with no full bond from its Si to the slab. A form with one may be much lower, and may be the one in which it lands on another face.", "In RPBE the reactant lies above the free molecule at this structure, so that method's rates here mean little."], "run_times": ["a search for a fragment's poses with the learned potential PET-MAD (116 atoms): 363 s on 16 vCPUs (AMD EPYC).", "a search for a step's saddles with the learned potential PET-MAD (116 atoms): 3,628 s on 16 vCPUs (AMD EPYC).", "rev-vdW-DF2 search for a saddle and its ends in our DFT code, with the learned potential PET-MAD choosing the steps, 2 runs (116 atoms): 701 to 1,775 s each on 16 vCPUs (AMD EPYC).", "rev-vdW-DF2 relaxation of a slab in our DFT code (108 atoms): 32 s on 16 vCPUs (AMD EPYC).", "rev-vdW-DF2 single point on a slab in our DFT code, with a search for lower electronic states, 3 runs (108 to 116 atoms): 27 to 427 s each on 16 vCPUs (AMD EPYC).", "r²SCAN+rVV10 single point on a slab in our DFT code, with a search for lower electronic states, 2 runs (108 to 116 atoms): 159 to 289 s each on 16 vCPUs (AMD EPYC).", "optB88-vdW single point on a slab in our DFT code, with a search for lower electronic states, 2 runs (108 to 116 atoms): 43 to 122 s each on 16 vCPUs (AMD EPYC).", "RPBE single point on a slab in our DFT code, with a search for lower electronic states, 2 runs (108 to 116 atoms): 38 to 75 s each on 16 vCPUs (AMD EPYC).", "searches for saddles and their ends with a learned potential, and not DFT (116 atoms): 14 s on one shared H100.", "rev-vdW-DF2 force constants of an adsorbate by finite differences in our DFT code, 2 runs (116 atoms): 511 to 666 s each on 16 vCPUs (AMD EPYC)."]}